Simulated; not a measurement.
{"material": "amorphous Ge₂₈S₇₂", "family": "selector and phase-change alloys", "design": {"base": "S", "second": "Ge", "second_percent": 28, "third": null, "third_percent": 0, "fourth": null, "fourth_percent": 0}, "nominal_atomic_percent": {"Ge": 28.0, "S": 72.0}, "method": "One cell of this glass, which learned potentials quenched from the melt and DFT then relaxed. One cell's values scatter about the glass's. The melts were cooled under a load, which was chosen to bring six trial glasses near their measured densities. So fast a quench leaves more disorder than a real glass has, and the composition may really crystallise or unmix. VASP then calculated the cells in r²SCAN+rVV10 at one k-point, without spin. A cell counts as relaxed if no force is over 0.15 eV/Å. A learned potential proposes how the ions follow a strain or a field, and directions in which it slides are pinned. That can leave one cell's modulus a fifth too high. The moduli are Voigt's averages, an upper bound. Neighbours are counted within 0.4 Å of the sum of their covalent radii but not across four-membered rings, and their means are over the atoms. The mean bond length averages each kind of bond's median. The formation energy is from the elements' crystals and molecules, whose runs had their own cutoff and k-meshes, with no correction. The electrons' responses are plain r²SCAN's. The spectrum is of independent electrons on a finer mesh, with the empty bands raised by HSE06's shift. Tauc's line is fitted where α is 100,000 to 400,000 per cm. The index is at 1550 nm, from that spectrum alone. The index leaves out the defects' absorption, below the Tauc gap or under 0.25 eV in r²SCAN. A nearly gapless cell's index can be a fifth from the others'.", "check_against_measurements": {"summary": "Against measurements on chalcogenide films and glasses, this method's mean error, and its root-mean-square error in a change, were: density 3% low and 4% (32 cases, and 1 with no value); Young's modulus 14% low and 20% (32 cases); index 7% high and 11% (18 cases); dielectric constant κ 4% high and 24% (8 cases, and 2 with no value); Tauc gap 22% low and 29% (27 cases). Over amorphous materials of all sorts, they were 1% high and 2% for 50 bond lengths, and 1% high and 13% for 53 coordination numbers. Between like materials the Tauc gap did no better than predicting no change. There were too few cases to judge dielectric constant κ. No formation energy or thermal conductivity was compared.", "properties": {"density": {"bar": "met", "least_change_taken_as_resolved": "10%"}, "Young's modulus": {"bar": "missed, with an error in a change of 20%, against a bar of 13% and 44% for predicting no change", "least_change_taken_as_resolved": "22%"}, "refractive index": {"bar": "missed, with an error in a change of 11%, against a bar of 3.5% and 22% for predicting no change", "least_change_taken_as_resolved": "13%"}, "mean bond length": {"bar": "missed, with an error in a change of 2.7% among films, against a bar of 2% and 22% for predicting no change", "least_change_taken_as_resolved": "4%"}, "mean coordination number": {"bar": "missed, with an error in a change of 13% (15% among films), against a bar of 10% and 69% for predicting no change", "least_change_taken_as_resolved": "17%"}}, "failed": {"Tauc gap, between like materials": "an error in a change of 29%, against a bar of 9% and 24% for predicting no change"}}, "atoms_in_the_cell": {"Ge": 28, "S": 72}, "density_g_per_cm3": 2.622, "youngs_modulus_gpa": 13.111, "mean_coordination": 2.56, "mean_bond_length_angstrom": 2.216, "formation_energy_ev_per_atom": -0.234, "bulk_modulus_gpa": 12.099, "shear_modulus_gpa": 4.969, "failures": [], "structure_from_the_learned_potential": {"cubic_cell_side_angstrom": 13.954, "positions_angstrom": {"Ge": [[2.437, 0.76, 12.752], [9.192, 0.238, 6.009], [11.031, 0.982, 8.58], [7.818, 13.647, 2.829], [4.715, 12.618, 10.98], [10.421, 7.665, 5.33], [13.116, 9.801, 12.823], [1.428, 8.271, 0.906], [9.521, 7.241, 8.761], [0.52, 4.43, 3.976], [6.952, 10.752, 11.538], [7.128, 3.088, 1.694], [11.697, 6.88, 11.685], [1.024, 5.823, 10.685], [1.455, 7.124, 3.983], [12.737, 0.608, 12.019], [3.665, 4.294, 9.258], [12.467, 13.184, 6.005], [1.17, 5.873, 7.116], [2.018, 13.337, 5.533], [4.188, 11.918, 7.66], [6.548, 6.248, 0.703], [3.564, 6.537, 12.977], [0.318, 1.796, 1.028], [7.18, 6.898, 6.049], [4.067, 1.495, 7.065], [8.313, 12.723, 0.057], [8.567, 5.584, 3.334]], "S": [[3.523, 13.852, 3.924], [11.606, 11.179, 6.459], [8.755, 7.423, 12.771], [6.498, 12.578, 1.384], [5.013, 11.068, 12.567], [7.021, 8.823, 10.406], [1.216, 10.308, 12.127], [10.408, 5.793, 10.215], [13.924, 4.225, 6.154], [9.714, 13.464, 1.651], [12.192, 8.941, 10.971], [4.544, 4.606, 12.4], [5.12, 7.847, 13.935], [9.462, 13.421, 8.107], [2.166, 8.894, 2.914], [12.344, 1.871, 13.837], [6.715, 12.404, 10.016], [11.609, 12.609, 11.924], [7.807, 6.024, 8.023], [0.106, 13.078, 4.467], [13.386, 5.509, 12.209], [9.152, 3.948, 1.953], [0.011, 6.585, 8.876], [4.432, 0.752, 11.778], [8.716, 2.006, 12.911], [5.888, 10.466, 7.476], [13.679, 2.539, 3.078], [7.879, 12.761, 4.894], [10.489, 5.646, 4.446], [4.567, 2.728, 5.28], [5.251, 5.218, 10.586], [4.894, 2.507, 8.821], [0.689, 13.508, 1.118], [1.179, 7.829, 6.052], [11.065, 0.481, 4.826], [6.844, 2.557, 13.514], [8.688, 10.786, 12.936], [10.578, 7.046, 13.632], [8.599, 2.35, 6.523], [3.346, 5.455, 7.414], [2.6, 7.361, 11.138], [3.089, 12.039, 9.591], [2.013, 2.687, 13.855], [8.416, 8.597, 5.309], [1.993, 6.145, 0.525], [8.415, 0.141, 12.216], [11.234, 7.693, 7.397], [1.921, 0.988, 7.082], [5.527, 9.73, 5.588], [2.284, 10.058, 13.857], [13.523, 6.28, 3.133], [3.282, 1.917, 3.885], [11.769, 8.953, 4.072], [2.639, 13.337, 0.531], [11.458, 1.84, 10.601], [7.858, 7.355, 2.158], [0.866, 0.317, 11.229], [5.465, 4.592, 1.776], [8.785, 9.273, 9.373], [7.761, 5.648, 12.844], [6.86, 1.635, 3.355], [5.394, 13.679, 7.059], [11.978, 11.542, 13.635], [1.794, 3.76, 10.312], [2.522, 11.328, 6.306], [5.088, 7.777, 5.91], [10.377, 2.841, 7.435], [13.008, 0.129, 7.97], [7.007, 5.05, 4.822], [13.184, 8.484, 0.656], [10.925, 10.741, 4.556], [2.617, 5.208, 3.901]]}}, "structure_relaxed_by_dft": {"cubic_cell_side_angstrom": 14.011, "positions_angstrom": {"Ge": [[2.434, 0.737, 12.819], [9.243, 0.254, 6.018], [11.046, 0.974, 8.614], [7.871, 13.68, 2.813], [4.744, 12.694, 11.05], [10.454, 7.702, 5.354], [13.182, 9.834, 12.87], [1.423, 8.253, 0.881], [9.57, 7.293, 8.785], [0.538, 4.439, 4.006], [6.986, 10.781, 11.56], [7.154, 3.099, 1.678], [11.728, 6.944, 11.735], [1.027, 5.86, 10.732], [1.465, 7.148, 3.99], [12.794, 0.628, 12.092], [3.678, 4.31, 9.331], [12.514, 13.225, 6.042], [1.186, 5.898, 7.148], [2.038, 13.413, 5.544], [4.244, 12.023, 7.697], [6.599, 6.253, 0.692], [3.582, 6.508, 13.053], [0.322, 1.825, 1.024], [7.212, 6.946, 6.071], [4.062, 1.542, 7.094], [8.343, 12.727, 0.033], [8.585, 5.599, 3.356]], "S": [[3.499, 13.954, 3.903], [11.599, 11.238, 6.499], [8.757, 7.467, 12.801], [6.543, 12.585, 1.386], [5.05, 11.107, 12.608], [7.03, 8.868, 10.39], [1.237, 10.293, 12.146], [10.459, 5.851, 10.254], [13.978, 4.254, 6.19], [9.761, 13.464, 1.615], [12.244, 8.999, 11.006], [4.548, 4.568, 12.467], [5.144, 7.835, 13.996], [9.482, 13.464, 8.126], [2.156, 8.919, 2.893], [12.418, 1.967, 13.868], [6.74, 12.472, 10.061], [11.615, 12.699, 12.076], [7.888, 6.042, 8.029], [0.11, 13.076, 4.509], [13.431, 5.571, 12.256], [9.188, 3.941, 1.999], [0.038, 6.638, 8.91], [4.468, 0.75, 11.914], [8.813, 1.947, 13.064], [5.977, 10.601, 7.474], [13.811, 2.514, 3.125], [7.929, 12.819, 4.897], [10.494, 5.658, 4.503], [4.612, 2.75, 5.305], [5.278, 5.202, 10.676], [4.879, 2.5, 8.892], [0.581, 13.572, 1.027], [1.209, 7.857, 6.068], [11.129, 0.479, 4.843], [6.951, 2.647, 13.532], [8.733, 10.79, 12.951], [10.58, 7.158, 13.674], [8.662, 2.371, 6.533], [3.363, 5.475, 7.473], [2.642, 7.364, 11.21], [3.119, 12.177, 9.628], [2.048, 2.681, 13.923], [8.442, 8.65, 5.325], [1.998, 6.119, 0.547], [8.378, 0.134, 12.29], [11.277, 7.78, 7.422], [1.914, 1.035, 7.075], [5.555, 9.781, 5.646], [2.328, 9.995, 13.842], [13.582, 6.282, 3.152], [3.271, 1.97, 3.941], [11.807, 9.0, 4.104], [2.541, 13.33, 0.518], [11.456, 1.804, 10.658], [7.922, 7.37, 2.137], [0.862, 0.332, 11.278], [5.497, 4.61, 1.788], [8.792, 9.323, 9.365], [7.813, 5.655, 12.887], [6.887, 1.609, 3.318], [5.409, 13.788, 7.031], [12.048, 11.571, 13.722], [1.794, 3.785, 10.382], [2.567, 11.412, 6.358], [5.118, 7.837, 6.033], [10.457, 2.829, 7.424], [13.039, 0.133, 8.01], [6.985, 5.107, 4.826], [13.23, 8.466, 0.623], [10.921, 10.772, 4.609], [2.636, 5.224, 3.949]]}}, "run_times": ["melt and quench on a learned NEP in LAMMPS, and an anneal on PET-MAD-S 1.6, 6 runs (100 atoms): 797 to 855 s each on 4 vCPUs (Intel Xeon).", "r²SCAN+rVV10 relaxation in VASP, 6 runs (100 atoms): 388 to 2,628 s each on 16 vCPUs (AMD EPYC, Intel Xeon).", "r²SCAN response to a field in VASP, 4 runs (100 atoms): 1,295 to 2,359 s each on 16 vCPUs (AMD EPYC, Intel Xeon).", "r²SCAN+rVV10 force constants in VASP, 4 runs (100 atoms): 605 to 999 s each on 16 vCPUs (AMD EPYC, Intel Xeon).", "r²SCAN+rVV10 elastic constants in VASP, 6 runs (100 atoms): 719 to 1,382 s each on 16 vCPUs (AMD EPYC, Intel Xeon).", "HSE06 levels in VASP, 4 runs (100 atoms): 174 to 309 s each on 16 vCPUs (AMD EPYC, Intel Xeon).", "r²SCAN optical spectrum in VASP, 4 runs (100 atoms): 606 to 747 s each on 16 vCPUs (AMD EPYC)."]}